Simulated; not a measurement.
{"formula": "Na4Ce3MnS8", "space_group": "R-3m", "property": "magnetic ground state among collinear orders", "method": {"name": "r²SCAN", "program": "dft", "known_error": "On compounds of Ce, Yb and the actinides in our tests, it told rightly whether a magnet has a net moment or is an antiferromagnet in 29 of 41, and gave moments to 30 of 43 that have no magnetic order. Its competing phases and elements may have used any of our builds. Put on one zero, their energies agreed within 0.13 meV per atom in nine of ten, but about one magnetic run in fifty ended in another state."}, "notes": ["The moments are spins alone, and a site's is that within a sphere whose radius is about 0.4 of its atom's shortest bond.", "The polarisation is averaged over about 0.1 eV.", "r²SCAN leaves the 4f electron of trivalent Ce at the Fermi level, which can make an insulator a metal. A partly filled 4f shell has several states in r²SCAN, and a calculation can end in one that is up to 0.1 eV per atom above the lowest.", "Without a U, r²SCAN can turn an insulating sulfide or selenide with moments into a metal, as r²SCAN did GaV₄S₈ in our tests, though most such metals had no gap in HSE06 either.", "r²SCAN can give a metal moments that are too large, or that the real one lacks, and can choose the wrong order.", "The moment on Ce is the spin alone, without the orbital moment, which opposes the spin and is usually larger."], "caution": "Some of these results are doubtful; see the notes after them.", "structure": {"cell": {"a": 8.069, "c": 19.828}, "sites": [["Na", "3a", 0, 0, 0], ["Na", "9e", 0.5, 0, 0], ["Ce", "9d", 0.5, 0, 0.5], ["Mn", "3b", 0, 0, 0.5], ["S", "6c", 0, 0, 0.2458], ["S", "18h", 0.162, 0.838, 0.5756]], "relaxed_in": "r²SCAN", "starting_structure": "a calculated one from the Alexandria database"}, "values": {"magnetic_order": "ferromagnetic", "kind_of_order_is_decided_in_this_method": false, "net_moment_μB_per_formula_unit": 7.0, "magnetisation_T": 0.22, "site_moments_μB": {"Ce": 0.72, "Mn": 4.48}, "spin_polarisation_at_fermi_level_percent": 100, "whole_band_gap_of_the_insulating_spin_eV": 2.75, "list_of_orders": [{"order": "Ce opposed to Mn (spins opposed in none of the Ce–Ce pairs at 4.03 Å, none at 7.02 Å and all of the Ce–Mn pairs at 4.03 Å)", "energy_meV_per_magnetic_atom": -39}, {"order": "spins opposed in 2/3 of the Ce–Ce pairs at 4.03 Å, 2/3 at 7.02 Å and 1/3 of the Ce–Mn pairs at 4.03 Å", "energy_meV_per_magnetic_atom": -38}, {"order": "spins opposed in 2/3 of the Ce–Ce pairs at 4.03 Å, 2/3 at 7.02 Å and 2/3 of the Ce–Mn pairs at 4.03 Å", "energy_meV_per_magnetic_atom": -37}, {"order": "parallel spins", "energy_meV_per_magnetic_atom": 0}]}, "ground_state": {"method": "r²SCAN", "program": "dft", "energy_above_hull_meV_per_atom": 16}, "notes_on_the_results": {"notes": ["By their coarse meshes of k-points, the list's energies can be several meV off.", "The magnetic order is undecided, since the runs disagree on how the lowest states rank. One of them has a net moment of 5.7 μB per formula unit, and the values are for another.", "This is the lowest state found from ten collinear starts. The list's distances and energies, per Ce or Mn atom, are from rougher runs with fewer k-points, on the structure relaxed from parallel spins. With the two compared states relaxed and with the full k-points, the best other state lies 64 meV per Ce or Mn atom higher. The list leaves out further states, from 0.0 up.", "The list's differences are far larger than the final runs', so its states probably have other fillings of the orbitals, and those differences aren't couplings of the spins.", "The ground state's Fermi level lies about 0.1 eV above a gap of about 0.4 eV, with 2 electrons between them for every 16 atoms, and less than 0.1 eV below a gap of about 0.7 eV, with 1 hole between them for every 16 atoms. It is a half-metal, with its gap in the minority spin."]}}